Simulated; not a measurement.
{"formula": "Y3Zn2Al4", "space_group": "C2/m", "property": "orbital make-up of the electronic states", "method": {"name": "r²SCAN, with Löwdin's projections of the states", "program": "our DFT code", "known_error": "In our tests on 61 crystals, our DFT code and VASP agreed within 0.05 eV on a centre and 1 point on a share nine times in ten, but another choice of orbitals often changes a share by 10 to 60% of itself, and typically moves a centre by 0.1 eV, or by 0.3 for an early metal's d and 0.7 for a metal's p."}, "notes": ["Our DFT code projects the states on free atoms' orbitals, made orthogonal by Löwdin's method, and our own script averages over energy, so counts and shares are approximate.", "A shell's centre is the mean energy of the middle 80% of its filled states, over all its element's atoms, and its marks are the means around their 10% and 90% points. Its count includes its share of the bonds, so a formally empty shell has one too.", "In our tests against measurement (in arXiv:1505.05245 and arXiv:2007.11150), r²SCAN put the d states of Zn and Cd 1.6 to 3.2 eV too high.", "Energies are from the Fermi level, and states are counted down to −17 eV. A shell may have gaps between its marks, so its centre is a mean and needn't be a level. Weight in a distant band can pull a mark far out, and the centre too.", "Densities of states are of both spins, and are converged to about 5%, except beside narrow peaks and in dips. Those at the Fermi level are averaged over about 0.1 eV, so beside a steep edge they take in its tail.", "The rest of the states lies in shells that aren't named, such as most elements' outer s, or in no orbital, as between the atoms. Most metals' empty p shells aren't projected on, so their neighbours' counts and shares take in part of that weight.", "The d shell of Y is wide enough to take in part of the neighbours' states, so its weight in the filled states and at the Fermi level can be too high."], "values": {"filled_shells": {"Y 4d": {"electrons_per_atom": 2.4, "centre_eV": -1.92, "lower_mark_eV": -5.6, "upper_mark_eV": -0.2}, "Zn 3d": {"electrons_per_atom": 9.9, "centre_eV": -7.4, "lower_mark_eV": -7.6, "upper_mark_eV": -7.2}, "Al 3p": {"electrons_per_atom": 2.5, "centre_eV": -2.42, "lower_mark_eV": -5.9, "upper_mark_eV": -0.7}}, "states_at_the_fermi_level_per_eV_per_atom": 0.51, "mean_states_per_eV_per_atom_in_ranges_from_the_fermi_level": {"−1.5 to 0 eV": 0.58, "−0.3 to 0 eV": 0.57, "0 to 0.3 eV": 0.44, "0 to 1.5 eV": 0.35}, "shares_at_the_fermi_level_percent": {"Y 4d": 64, "Al 3p": 24, "Zn 3d": 1, "the rest": 11}, "states_at_the_fermi_level_per_eV_per_atom_of_its_element": {"Y 4d": 0.98, "Zn 3d": 0.017, "Al 3p": 0.28}}, "structure": {"cell": {"a": 10.569, "b": 4.476, "c": 8.529, "beta": 112.31}, "sites": [["Y", "2a", 0, 0, 0], ["Y", "4i", 0.3317, 0, 0.3363], ["Zn", "4i", 0.3917, 0, 0.7233], ["Al", "4i", 0.049, 0, 0.3799], ["Al", "4i", 0.2732, 0, 0.9357]], "relaxed_in": "r²SCAN", "starting_structure": "a calculated one from the Alexandria database"}, "ground_state": {"method": "r²SCAN", "program": "our DFT code", "energy_above_hull_meV_per_atom": 9, "magnetic_order": "none"}, "notes_on_the_results": {"notes": ["Within 1.5 eV of the Fermi level the density of states, per eV and atom and averaged over about 0.1 eV, is highest (0.78) at −1.40 eV. It stays above half of that from −2.33 to +0.33 eV, which reaches beyond those 1.5 eV. Within 1.5 eV of the Fermi level it is lowest (0.28) at +0.95 eV."]}, "run_times": {"this_property": ["Our DFT code, r²SCAN single point with density of states (9 atoms, 9×9×9 k-mesh, 17×17×17 k-mesh for the density of states): 71 s on 16 vCPUs (AMD EPYC)."]}}